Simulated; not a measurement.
{"formula": "Hg2TeO3", "space_group": "Pma2", "property": "spin–orbit splittings at the band edges", "method": {"name": "r²SCAN with spin–orbit coupling", "program": "dft", "known_error": "In our tests on 11 semiconductors with no atom heavier than tellurium, r²SCAN's split-off energies were typically 5% under the measured ones (in Carrier and Wei, arXiv:cond-mat/0403409), while its gaps are usually too narrow, and its spin splittings have had only one test against measurement (Sakano et al., arXiv:1205.3005)."}, "notes": ["The bands, and so the gap, were made self-consistent with spin–orbit coupling, with no atom moved.", "Coordinates of k are in the reciprocal axes of the conventional cell.", "The remaining notes are on the crystal's structure and ground state.", "The gap in r²SCAN+rVV10 is typically 20 to 30% too narrow, by our tests."], "structure": {"cell": {"a": 11.258, "b": 5.841, "c": 3.546}, "sites": [["Hg", "4d", 0.0605, 0.1849, 0], ["Te", "2c", 0.25, 0.5612, 0.4166], ["O", "2c", 0.25, 0.2491, 0.5208], ["O", "4d", 0.1244, 0.5339, 0.053]], "relaxed_in": "r²SCAN+rVV10", "starting_structure": "a calculated one from the Materials Project"}, "values": {"r²SCAN_gap_without_the_coupling_eV": 2.29, "r²SCAN_gap_with_the_coupling_eV": 2.26, "valence_top_at": "zone-boundary point k = (0, 0, 0.5)", "conduction_bottom_at": "near k = (0.08, 0.5, 0)", "valence_spin_splitting_meV": 0, "valence_spin_splitting_coefficient_α_eV_Å": "under 0.05", "conduction_spin_splitting_meV": 28, "conduction_spin_splitting_coefficient_α_eV_Å": 0.3}, "ground_state": {"method": "r²SCAN+rVV10", "program": "dft", "energy_above_hull_meV_per_atom": 46, "magnetic_order": "none"}, "notes_on_the_results": {"notes": ["Without the coupling, neither edge is a threefold level that lies clear of the other bands, so no split-off energy is given.", "Spins at the valence edge: the band's two branches lie within 1 meV of each other. Near the zone-boundary point k = (0, 0, 0.5) they have no splitting that is linear in k, or one with a coefficient under 0.05 eV Å. The fit gives about 0.022, which is too small to be resolved here.", "Spins at the conduction edge: the band's two branches lie 28 meV apart. The edge lies 0.046 Å⁻¹ from the zone-boundary point k = (0, 0.5, 0), where time reversal makes them meet, and 4.5 meV lower than the band there. Near that point they part by 2αk, with a linear coefficient α of 0.30 eV Å along [1 0 0], 0.05 along [0 1 0], and next to nothing at right angles to both. The spins keep mostly to one axis, along [0 1 0]. Their component along it makes up 97% of their squared length, with each direction of k weighted by its splitting squared. Rashba's pattern makes up 32% of the spins' squared length, with the same weights.", "The remaining notes are on the crystal's structure and ground state.", "The crystal lies 46 meV per atom above another structure of this formula, one built by analogy with a form of Hg₂SeO₃, in space group Ibam."]}, "run_times": {"this_property": ["r²SCAN single point, 2 runs (12 atoms): 13 s (48 k-points) and 22 s (160 k-points) on 4 vCPUs (AMD EPYC).", "r²SCAN single point with band energies (12 atoms, 48 k-points, bands at 84 k-points): 14 s on 16 vCPUs (AMD EPYC).", "r²SCAN single point with band energies (12 atoms, 48 k-points, bands at 22 k-points): 15 s on 4 vCPUs (AMD EPYC).", "r²SCAN+SOC single point with band energies (12 atoms, 48 k-points, with a search for the band edges over many further k-points): 53 s on 16 vCPUs (AMD EPYC).", "Together these used 21 vCPU-minutes."]}}